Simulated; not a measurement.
{"formula": "Ti2Ni2Cu3", "space_group": "C2/m", "property": "optical response and colour of a metal", "method": {"name": "r²SCAN", "program": "dft", "known_error": "In our tests on 21 metals, its reflectance near 633 nm missed the measured one by 4 percentage points in the median, but by 19 to 28 in copper, TiN and AuAl₂, and in an earlier test by 38 in VN."}, "notes": ["The spectrum is that of independent particles, without local fields or spin–orbit coupling. The free electrons' damping isn't calculated, but taken as 0.1 eV. The transitions between bands are smeared by 0.1 eV, and their lifetimes, which would smooth peaks and dips, are left out.", "A reflectance is a flat surface's at normal incidence, and the colour is that of its mirror reflection in daylight. They and ε are means over polarisations. The film is free-standing and has that mean ε, and the sunlight is AM1.5G. The sphere is far smaller than the wavelength, and a value for a range is a mean over photon energy.", "r²SCAN puts the filled d bands of Cu too high, so any transitions from them begin too low, in a true metal by some tenths of an eV.", "The lowest plasmon is taken as the first energy at which ε₁ rises through zero with an ε₂ under 2, or under 5 if that zero is sharp. The strongest peak of energy loss can lie far higher. Over 8 eV ε₁ often grazes zero, so the plasmon can be many eV wide, and another zero could have counted. Its energy hasn't been tested against measurement."], "structure": {"cell": {"a": 8.344, "b": 3.43, "c": 6.097, "beta": 96.38}, "sites": [["Ti", "4i", 0.4168, 0, 0.291], ["Ni", "4i", 0.1389, 0, 0.43], ["Cu", "2a", 0, 0, 0], ["Cu", "4i", 0.2957, 0, 0.8617]], "relaxed_in": "r²SCAN", "starting_structure": "a calculated one from the Alexandria database"}, "values": {"unscreened_plasma_energy_of_free_electrons_eV": 3.49, "least_unscreened_plasma_energy_over_polarisations_eV": 2.22, "polarisation_of_plasmon_and_onset": "in the direction in which the crystal conducts best", "lowest_plasmon_eV": 13.1, "interband_onset_eV": null, "reflectance_percent": {"450 nm": 55, "550 nm": 55, "633 nm": 52, "650 nm": 51}, "permittivity_at_633_nm": {"ε1": 14, "ε2": 24}, "interband_ε2": {"0.5 eV": 35, "0.75 eV": 33, "1 eV": 20, "1.25 eV": 22, "1.5 eV": 24, "2 eV": 24, "3 eV": 26, "5 eV": 8.2}, "colour_CIELAB": {"L*": 79, "a*": -1, "b*": -1, "C*": 2}, "sunlight_absorbed_by_an_opaque_piece_percent": 46, "daylight_through_a_10_nm_film_percent": 16, "width_of_hyperbolic_range_eV": 0.0, "absorption_of_a_small_sphere_in_water_um2_per_um3": {"400 to 700 nm": 8.7, "700 to 1350 nm": 4.4}, "mean_interband_ε2_from_800_to_2500_nm": 26}, "ground_state": {"method": "r²SCAN", "program": "dft", "energy_above_hull_meV_per_atom": 35, "magnetic_order": "none"}, "notes_on_the_results": {"notes": ["The free electrons' plasma energy is 3.49 eV (4.5 along b, 3.4 at 3° from c and 2.2 nearly perpendicular to the bc plane). The plasmon is given for light polarised in the direction in which the crystal conducts best. That polarisation's ε₁ first rises through zero at 1.02 eV, but with an ε₂ of 20 that is too damped to count as a plasmon. The lowest zero that is sharp, or has little loss, is the plasmon at 13.10 eV.", "Up to 8 eV, the mean ε₂ of the transitions between bands has a local peak of 28 at 2.3 eV. For light polarised in the direction in which the crystal conducts best, the ε₂ of the transitions between bands is already over 1 at 0.3 eV, the lowest energy that is looked at, so no onset is given. A clear window, in which it stays under 1 just above the plasmon, is looked for only where the plasmon lies under 5 eV.", "At 633 nm, depending on the polarisation, the reflectance runs from 51 to 53%, a contrast of 2 points.", "The absorption of a small sphere of it in water has no strong, clear peak between 0.5 and 5 eV, but rises to 59 μm² per μm³ by 5 eV. The sphere's plasmon needs ε₁ near −3.5 and a small ε₂.", "From 0.3 eV, the lowest energy that is looked at, to 1.01 eV, ε₁ is negative for one polarisation and positive for another, and that is the widest of several such stretches. But to count as hyperbolic it has to be larger in size than ε₂ in both, and no such range is 0.05 eV wide. Within that stretch it comes nearest at 0.49 eV, where ε is −46 + 48i along b and 30 + 38i along a."]}, "run_times": {"this_property": ["r²SCAN single point with independent-particle optics (7 atoms, 768 k-points, 384-point k-mesh for the optics, 109 bands, k·p interpolation between the k-points): 1.9 min on 4 vCPUs (AMD EPYC)."]}}